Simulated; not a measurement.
{"material": "amorphous La₀.₆Ga₀.₄O₁.₅ on GaN", "family": "amorphous insulators on GaN and silicon carbide", "design": {"channel": "GaN", "host": "La", "guest": "Ga", "share": 0.4, "nitrogen": 0}, "what": "one cell of amorphous La₀.₆Ga₀.₄O₁.₅", "formula": "Ga16La24O60", "method": "Quenched from the melt with the learned potential PET-MAD, which also gave the vibrations, and relaxed with its cell in r²SCAN (our DFT code). The gap with vibrations is from one snapshot, so its difference from the gap at rest is noisy. A gap is at Γ. It passes over one filled level for every 20 anions, and up to as many empty ones that are spread over fewer than ten atoms. The optical permittivity is from r²SCAN in VASP.", "check_against_measurements": {"summary": "Barriers for holes were compared with 18 photoemission values from three groups, mostly of simple oxides on GaN. A change of insulator within one group's values was 0.63 eV off, against 1.03 eV for predicting no change, but among the metal oxides alone it was hardly better than predicting no change. Barriers for electrons failed the same check (1.6 eV off, no better than no change), and oxynitrides, the interface's own dipole and the other properties are unchecked.", "properties": {"barrier for holes": {"bar": "missed, with an error in a change of 0.63 eV, where 0.5 was allowed and predicting no change gives 1.03", "least_change_taken_as_resolved": "0.65 eV"}}, "failed": {"barrier for electrons": "an error in a change of 1.63 eV, against a bar of 0.50 and 1.60 for predicting no change"}}, "known_limit": "Against 12 measured cases on GaN and SiC, ten of this method's conduction edges were within about 0.8 eV, as often high as low. MgO's was about 3 eV too low, and that of an oxide of Al and Ti 1.5 eV too high. So a change in the barrier for electrons between insulators was no better than predicting none.", "caveats": ["By our own rule, a cell is partly crystallised if its cations' strongest Bragg peak is over half a perfect crystal's. Glassy ones have 0.15 to 0.4 of it, and some lie between.", "The hybrid's gaps of these glasses can miss those of real films by about 2 eV either way. Silica's is 9.9 eV against a measured 8.9 (Afanas'ev and Stesmans, 2000), and MgO's barriers on GaN are 2.3 eV for holes and 0.1 for electrons, against a measured 1.2 and 2.8 (Supardan and colleagues, 2019)."], "quench_ps": 13.8, "partly_crystallised": false, "density_g_cm3": 5.6, "optical_permittivity_zz": 3.797, "gap_ev": {"r2scan": 3.643, "hse06": 4.65, "dielectric_dependent_pbe0": 5.507, "dielectric_dependent_pbe0_with_vibrations": 5.391}, "cations": {"Ga": {"anions_around": 4.188, "median_bond_angstrom": 1.859}, "La": {"anions_around": 6.25, "median_bond_angstrom": 2.465}}, "largest_force_left_ev_angstrom": 0.021, "structure_from_learned_potential": {"lattice_angstrom": [[11.676, 0.0, 0.0], [0.0, 11.676, 0.0], [0.0, 0.0, 11.676]], "sites_fractional": [["Ga", 0.817, 0.5196, 0.0236], ["Ga", 0.1718, 0.1787, 0.5908], ["Ga", 0.2848, 0.7915, 0.7818], ["La", 0.0804, 0.9782, 0.8332], ["La", 0.9983, 0.6238, 0.8589], ["O", 0.9552, 0.5121, 0.2935], ["O", 0.5583, 0.0396, 0.8782], ["Ga", 0.6883, 0.5379, 0.7908], ["O", 0.5365, 0.7288, 0.3201], ["O", 0.8088, 0.1027, 0.4481], ["O", 0.1693, 0.1991, 0.2192], ["O", 0.0323, 0.8722, 0.0787], ["O", 0.593, 0.6606, 0.7274], ["Ga", 0.2575, 0.2274, 0.0947], ["O", 0.3181, 0.6279, 0.7559], ["O", 0.1513, 0.7721, 0.877], ["O", 0.4259, 0.4321, 0.5613], ["O", 0.059, 0.1111, 0.9698], ["La", 0.0384, 0.3246, 0.3928], ["O", 0.8952, 0.3939, 0.5197], ["La", 0.9617, 0.6981, 0.2319], ["O", 0.9945, 0.7493, 0.6771], ["Ga", 0.8132, 0.2818, 0.1282], ["O", 0.1497, 0.7349, 0.3317], ["La", 0.349, 0.7783, 0.2855], ["O", 0.8759, 0.6685, 0.0285], ["La", 0.6838, 0.2072, 0.8542], ["La", 0.3734, 0.3596, 0.3694], ["O", 0.7204, 0.5998, 0.4585], ["O", 0.3362, 0.3346, 0.7752], ["O", 0.7566, 0.4324, 0.1425], ["O", 0.5238, 0.4715, 0.7995], ["O", 0.3059, 0.0982, 0.5984], ["La", 0.3978, 0.413, 0.9611], ["O", 0.2773, 0.9584, 0.8378], ["La", 0.7345, 0.4277, 0.35], ["La", 0.0254, 0.0756, 0.1531], ["La", 0.6172, 0.8661, 0.7654], ["O", 0.3505, 0.1334, 0.0101], ["O", 0.6273, 0.9967, 0.363], ["La", 0.0885, 0.821, 0.5144], ["O", 0.7411, 0.3866, 0.7532], ["O", 0.2615, 0.8401, 0.6285], ["O", 0.4551, 0.989, 0.1873], ["O", 0.1049, 0.5948, 0.526], ["Ga", 0.8738, 0.8534, 0.6903], ["Ga", 0.4646, 0.6337, 0.8257], ["La", 0.599, 0.6496, 0.1157], ["O", 0.4371, 0.7977, 0.8343], ["O", 0.7622, 0.7456, 0.2116], ["La", 0.0232, 0.2891, 0.8684], ["O", 0.5396, 0.2236, 0.7], ["O", 0.4716, 0.1754, 0.3696], ["Ga", 0.3607, 0.9523, 0.5752], ["O", 0.9463, 0.2673, 0.2117], ["O", 0.6701, 0.3203, 0.5108], ["O", 0.9193, 0.7634, 0.426], ["O", 0.4502, 0.6022, 0.9858], ["O", 0.6836, 0.549, 0.9503], ["La", 0.4256, 0.9226, 0.9994], ["La", 0.7187, 0.8067, 0.3944], ["La", 0.5205, 0.5986, 0.4921], ["O", 0.7444, 0.8469, 0.6042], ["O", 0.839, 0.8918, 0.8399], ["O", 0.3785, 0.3236, 0.1568], ["O", 0.2906, 0.8127, 0.0994], ["Ga", 0.474, 0.3663, 0.6942], ["La", 0.5199, 0.1865, 0.1371], ["La", 0.8959, 0.5975, 0.5622], ["La", 0.6089, 0.1352, 0.5311], ["O", 0.1882, 0.3358, 0.9974], ["O", 0.365, 0.9319, 0.4169], ["O", 0.9717, 0.9688, 0.6332], ["O", 0.6137, 0.8153, 0.0155], ["O", 0.8287, 0.2135, 0.9902], ["O", 0.5416, 0.4657, 0.3377], ["O", 0.5072, 0.9694, 0.6264], ["O", 0.3379, 0.6105, 0.4137], ["O", 0.8299, 0.6034, 0.7504], ["Ga", 0.1527, 0.7731, 0.0398], ["Ga", 0.7559, 0.0792, 0.3019], ["Ga", 0.788, 0.329, 0.6157], ["La", 0.805, 0.8628, 0.0412], ["O", 0.0699, 0.4601, 0.7693], ["O", 0.7063, 0.2135, 0.232], ["O", 0.8409, 0.9956, 0.2037], ["O", 0.1895, 0.4501, 0.3146], ["O", 0.0493, 0.142, 0.4927], ["O", 0.2017, 0.3182, 0.5203], ["Ga", 0.4692, 0.0208, 0.3371], ["Ga", 0.9152, 0.0983, 0.5643], ["O", 0.1104, 0.626, 0.0811], ["Ga", 0.1834, 0.5885, 0.3901], ["La", 0.3752, 0.1307, 0.7977], ["La", 0.0842, 0.4405, 0.1368], ["La", 0.2258, 0.4778, 0.6548], ["O", 0.9482, 0.4449, 0.9809], ["O", 0.1204, 0.1627, 0.7393], ["O", 0.5507, 0.2849, 0.9754], ["O", 0.8286, 0.1821, 0.67]]}, "structure_after_r2scan": {"lattice_angstrom": [[11.81, 0.183, -0.037], [0.183, 11.786, 0.032], [-0.037, 0.032, 11.526]], "sites_fractional": [["Ga", 0.8187, 0.5177, 0.0233], ["Ga", 0.1667, 0.1811, 0.59], ["Ga", 0.2823, 0.7937, 0.7826], ["La", 0.083, 0.9866, 0.8315], ["La", 0.9932, 0.6308, 0.861], ["O", 0.9713, 0.5143, 0.2915], ["O", 0.562, 0.0409, 0.885], ["Ga", 0.6861, 0.5353, 0.7871], ["O", 0.5347, 0.7224, 0.3147], ["O", 0.8133, 0.0895, 0.4445], ["O", 0.1749, 0.1995, 0.2213], ["O", 0.0282, 0.8722, 0.0806], ["O", 0.5889, 0.6597, 0.724], ["Ga", 0.2603, 0.2264, 0.0943], ["O", 0.3153, 0.6296, 0.7572], ["O", 0.1474, 0.7794, 0.8732], ["O", 0.4217, 0.4306, 0.5627], ["O", 0.0606, 0.1153, 0.9739], ["La", 0.0424, 0.3304, 0.3869], ["O", 0.8891, 0.3864, 0.5132], ["La", 0.959, 0.6995, 0.2331], ["O", 0.9808, 0.7456, 0.6762], ["Ga", 0.8172, 0.2831, 0.1282], ["O", 0.145, 0.7357, 0.3297], ["La", 0.3477, 0.7803, 0.2891], ["O", 0.8662, 0.668, 0.0314], ["La", 0.6862, 0.2084, 0.8537], ["La", 0.3752, 0.3472, 0.3747], ["O", 0.7175, 0.5924, 0.4615], ["O", 0.3415, 0.3339, 0.7794], ["O", 0.7637, 0.4349, 0.1472], ["O", 0.5234, 0.4719, 0.7975], ["O", 0.299, 0.0986, 0.6005], ["La", 0.4032, 0.4144, 0.9644], ["O", 0.2774, 0.9617, 0.8394], ["La", 0.7252, 0.4184, 0.3514], ["La", 0.0329, 0.0753, 0.1589], ["La", 0.6157, 0.8618, 0.7751], ["O", 0.3526, 0.1306, 0.0095], ["O", 0.6339, 0.994, 0.3562], ["La", 0.0836, 0.8093, 0.5195], ["O", 0.7372, 0.3849, 0.7452], ["O", 0.2562, 0.8456, 0.6281], ["O", 0.4547, 0.9844, 0.1883], ["O", 0.1049, 0.5922, 0.5257], ["Ga", 0.8705, 0.8624, 0.6874], ["Ga", 0.4623, 0.6335, 0.8238], ["La", 0.6062, 0.6558, 0.1095], ["O", 0.433, 0.7962, 0.8347], ["O", 0.762, 0.7591, 0.2148], ["La", 0.022, 0.2949, 0.8711], ["O", 0.543, 0.2223, 0.6981], ["O", 0.4759, 0.168, 0.3738], ["Ga", 0.3569, 0.9541, 0.5795], ["O", 0.947, 0.2628, 0.2152], ["O", 0.6695, 0.302, 0.5049], ["O", 0.9117, 0.7563, 0.4296], ["O", 0.4538, 0.6022, 0.9869], ["O", 0.685, 0.542, 0.9485], ["La", 0.42, 0.9229, 0.0008], ["La", 0.7123, 0.7995, 0.3994], ["La", 0.5159, 0.5922, 0.4925], ["O", 0.7367, 0.874, 0.6074], ["O", 0.8409, 0.8931, 0.8409], ["O", 0.3811, 0.3169, 0.1575], ["O", 0.2852, 0.8175, 0.0998], ["Ga", 0.4755, 0.3641, 0.6954], ["La", 0.5215, 0.1778, 0.1349], ["La", 0.8955, 0.5869, 0.5646], ["La", 0.6213, 0.1165, 0.5379], ["O", 0.1922, 0.3369, 0.9965], ["O", 0.3777, 0.9284, 0.422], ["O", 0.9757, 0.9674, 0.632], ["O", 0.6174, 0.816, 0.0029], ["O", 0.8337, 0.2332, 0.9811], ["O", 0.536, 0.4578, 0.3436], ["O", 0.4979, 0.9748, 0.6418], ["O", 0.3341, 0.6238, 0.4215], ["O", 0.8249, 0.6008, 0.7514], ["Ga", 0.1507, 0.7776, 0.0383], ["Ga", 0.7588, 0.0787, 0.2971], ["Ga", 0.7852, 0.3211, 0.6102], ["La", 0.806, 0.8693, 0.0411], ["O", 0.0656, 0.4688, 0.7665], ["O", 0.7074, 0.2143, 0.2258], ["O", 0.8446, 0.0083, 0.1892], ["O", 0.2015, 0.4538, 0.3139], ["O", 0.0473, 0.1472, 0.4889], ["O", 0.1996, 0.3194, 0.5231], ["Ga", 0.4746, 0.0165, 0.339], ["Ga", 0.9192, 0.0978, 0.5607], ["O", 0.1101, 0.6316, 0.0737], ["Ga", 0.1858, 0.5901, 0.3894], ["La", 0.384, 0.1296, 0.7951], ["La", 0.0958, 0.4501, 0.1334], ["La", 0.2258, 0.4772, 0.6595], ["O", 0.9542, 0.4519, 0.9836], ["O", 0.1087, 0.169, 0.7369], ["O", 0.5517, 0.2828, 0.9756], ["O", 0.8253, 0.1751, 0.6671]]}, "run_times": ["r²SCAN and HSE06 on the channel's crystal in our DFT code (4 atoms): 11 s on 16 vCPUs (Intel Xeon).", "melt, quench and vibrations of the glass with PET-MAD, 6 runs (100 atoms): 925 to 2,149 s each on 4 vCPUs (AMD EPYC, Intel Xeon).", "r²SCAN relaxation of the glass in our DFT code, 6 runs (100 atoms): 144 to 600 s each on 16 vCPUs (AMD EPYC).", "levels of the glass in our DFT code, once with HSE06 and twice with dielectric-dependent PBE0, 6 runs (100 atoms): 343 to 1,923 s each on 16 vCPUs (AMD EPYC, Intel Xeon).", "melt and quench of the insulator on the channel with PET-MAD, 10 runs (282 atoms): 697 to 1,788 s each on 16 vCPUs (AMD EPYC, Intel Xeon).", "r²SCAN relaxation of the stack in our DFT code, 10 runs (372 atoms): 405 to 843 s each on 16 vCPUs (AMD EPYC, Intel Xeon)."]}